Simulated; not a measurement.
{"material": "amorphous Sb₉Se₉₁", "family": "selector and phase-change alloys", "design": {"base": "Se", "second": "Sb", "second_percent": 9, "third": null, "third_percent": 0, "fourth": null, "fourth_percent": 0}, "nominal_atomic_percent": {"Sb": 9.0, "Se": 91.0}, "method": "One cell of this glass. A learned potential (a NEP) made a melt of about 101 atoms at 1400 K. The DFT code then cooled it on r²SCAN+rVV10's own forces, from 1200 to 300 K at 14 K/ps under 0.3 GPa, at Γ, with large-core PAW datasets, a cutoff of 300 eV, a smearing of 0.15 eV, steps of 10 fs and a loose convergence of the electrons. It then relaxed the atoms and the volume at 0 K, with its usual datasets. One cell's values scatter about the glass's. The load was chosen to bring six trial glasses near their measured densities when a learned potential cooled them. So fast a quench leaves more disorder than a real glass has, and the composition may really crystallise or unmix. The DFT code calculated the cells in r²SCAN+rVV10 at Γ, without spin. A cell counts as relaxed if no force is over 0.15 eV/Å. A learned potential proposes how the ions follow a strain or a field, and directions in which it slides are pinned. That can leave one cell's modulus a fifth too high. The moduli are Voigt's averages, an upper bound. Neighbours are counted within 0.4 Å of the sum of their covalent radii but not across four-membered rings, and their means are over the atoms. The mean bond length averages each kind of bond's median. The formation energy is from the elements' crystals, in the same build and at the same cutoff but on their own k-meshes, with no correction. The electrons' responses are plain r²SCAN's. ε∞ and the Born charges are by perturbation theory, on a shifted 2×2×2 mesh. The spectrum is the DFT code's, of independent electrons on a 2×2×2 mesh, with the empty bands raised by HSE06's shift. Tauc's line is fitted where α is 100,000 to 400,000 per cm. The index is at 1550 nm, from that spectrum alone. The index leaves out the defects' absorption, below the Tauc gap or under 0.25 eV in r²SCAN. From that cut up to the foot of the range of Tauc's fit, or to 0.2 eV above the cut if that is higher, ε₂ is capped by a curve of Tauc's form, (1 − cut/E)², which is scaled to meet the spectrum there, so that ε₂ falls to zero with no step. That shape is a choice. The cut, and the share of ε₂ that the cap keeps, are the whole glass's. A nearly gapless cell's index can be a fifth from the others'.", "check_against_measurements": "None of these values has been checked against measurements.", "atoms_in_the_cell": {"Sb": 8, "Se": 90}, "density_g_per_cm3": 4.261, "youngs_modulus_gpa": null, "mean_coordination": 2.082, "mean_bond_length_angstrom": 2.414, "formation_energy_ev_per_atom": 0.026, "static_dielectric_constant": 8.047, "refractive_index": 2.572, "tauc_gap_ev": null, "bulk_modulus_gpa": null, "shear_modulus_gpa": null, "electronic_dielectric_constant": 6.774, "hse06_gap_between_levels_at_gamma_ev": 1.882, "failures": [], "structure_relaxed_by_dft": {"cubic_cell_side_angstrom": 14.658, "positions_angstrom": {"Sb": [[11.026, 11.747, 8.511], [9.654, 10.341, 0.692], [12.661, 8.744, 1.579], [0.757, 0.194, 1.236], [8.557, 5.963, 14.607], [6.797, 5.008, 10.908], [7.378, 12.28, 10.403], [9.811, 2.728, 1.946]], "Se": [[9.51, 8.745, 6.271], [10.051, 8.705, 13.345], [14.226, 11.075, 12.986], [6.325, 7.186, 8.125], [4.504, 9.995, 9.911], [12.446, 13.118, 4.093], [6.508, 14.239, 0.154], [6.431, 6.252, 13.13], [12.44, 5.361, 10.029], [2.712, 2.969, 9.948], [13.026, 14.544, 5.879], [1.318, 12.552, 8.087], [2.014, 5.624, 12.019], [7.518, 10.271, 12.091], [8.881, 0.338, 7.261], [6.507, 12.763, 5.99], [12.147, 7.736, 13.863], [1.848, 7.937, 12.084], [12.981, 2.071, 5.032], [8.742, 3.506, 11.621], [0.458, 2.347, 4.059], [4.055, 10.228, 1.479], [8.163, 9.691, 4.576], [11.443, 10.053, 6.515], [12.023, 0.971, 8.883], [1.036, 12.289, 1.671], [3.325, 2.285, 12.067], [5.555, 13.921, 12.672], [5.779, 13.861, 4.018], [7.68, 3.629, 0.854], [3.196, 12.505, 6.692], [3.764, 2.015, 2.178], [8.517, 11.178, 8.346], [7.77, 0.339, 3.465], [5.159, 10.223, 12.141], [4.462, 7.67, 9.452], [7.301, 0.682, 9.013], [3.276, 0.421, 0.52], [1.929, 2.617, 5.862], [3.179, 10.042, 3.637], [11.275, 5.956, 6.549], [13.915, 5.466, 4.183], [10.264, 8.528, 2.475], [0.739, 12.734, 3.953], [6.191, 10.488, 5.579], [8.162, 3.715, 5.029], [11.59, 10.129, 10.45], [13.528, 3.544, 10.964], [9.541, 13.642, 10.983], [1.384, 4.689, 6.856], [5.949, 3.105, 5.019], [5.561, 1.479, 11.902], [6.205, 9.265, 1.602], [12.532, 4.468, 7.781], [10.146, 5.015, 12.745], [12.94, 7.216, 5.373], [3.126, 6.13, 6.194], [5.87, 6.961, 1.822], [10.24, 12.355, 4.428], [5.29, 0.902, 7.848], [11.377, 2.512, 14.515], [1.25, 8.977, 7.387], [14.656, 7.537, 8.763], [9.903, 13.576, 13.314], [3.934, 4.044, 1.02], [11.884, 1.834, 11.052], [2.647, 13.866, 4.849], [1.639, 1.049, 8.951], [12.184, 0.388, 0.69], [13.921, 0.115, 13.799], [8.087, 6.174, 4.819], [10.351, 2.113, 7.632], [0.471, 0.273, 10.782], [9.143, 13.311, 2.594], [2.809, 6.405, 3.895], [2.059, 13.604, 11.96], [14.608, 10.906, 7.098], [12.067, 11.223, 0.916], [1.831, 5.083, 1.065], [1.331, 11.421, 11.461], [10.566, 5.155, 2.666], [5.907, 6.569, 4.175], [1.561, 8.362, 3.495], [5.175, 3.158, 7.263], [8.11, 6.858, 9.622], [0.717, 4.605, 13.703], [14.536, 8.503, 10.882], [12.807, 5.415, 2.072], [12.35, 11.895, 11.856], [8.516, 0.626, 14.133]]}}, "notes_on_the_results": {"why_null": "Values of tauc_gap_ev that aren't known to be sound are left out. Values of youngs_modulus_gpa, bulk_modulus_gpa and shear_modulus_gpa that aren't known to be sound are left out."}, "run_times": ["melt and quench on a learned NEP in LAMMPS, and an anneal on PET-MAD-S 1.6, of which only 4 hot melts are used here, 6 runs (97 to 104 atoms): 864 to 1,100 s each on 4 vCPUs (AMD EPYC, Intel Xeon).", "r²SCAN+rVV10 dynamics in the DFT code, for one of a quench's four stages, 16 runs (98 to 104 atoms): 163 to 216 s each on one H100.", "r²SCAN+rVV10 relaxation, 4 runs (98 to 104 atoms): 217 to 299 s each on 8 vCPUs (AMD EPYC, Intel Xeon).", "r²SCAN optical spectrum and HSE06 levels in the DFT code, 4 runs (98 to 104 atoms): 123 to 284 s each on 16 vCPUs (AMD EPYC, Intel Xeon).", "r²SCAN+rVV10 elastic constants in the DFT code, with the ions' moves proposed by the learned potential PET-MAD-S 1.6, 4 runs (98 to 104 atoms): 201 to 417 s each on 16 vCPUs (AMD EPYC, Intel Xeon).", "r²SCAN response to a field in the DFT code, 4 runs (98 to 104 atoms): 20 to 28 s each on one H100.", "r²SCAN+rVV10 force constants in the DFT code, along moves proposed by the learned potential PET-MAD-S 1.6, 4 runs (98 to 104 atoms): 130 to 321 s each on 16 vCPUs (AMD EPYC, Intel Xeon)."]}